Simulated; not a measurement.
{"title": "On α-AlF₃(11-20), one Al atom takes 3 HCOO in exchange for the surface's halide", "sort": "ligand exchange", "process": "A model of a step in thermal atomic layer etching. Materials and reagents are varied systematically, so this pair needn't be a known or workable etch.", "surface": "α-AlF₃(11-20). The reacting atom is one of the top Al atoms, chosen for its low coordination. It starts with 5 F as neighbours, of which 1 F is terminal.", "notation": "Each energy is that of its equation's right side less the left, so it's negative where energy is released. What isn't in square brackets is a gas.", "series": [{"series": "On fluorides and fluorinated surfaces, a metal atom takes 3 HCOO in exchange for the surface's halide", "what_changes": "the surface", "here": "α-AlF₃(11-20)"}, {"series": "On surfaces of AlF₃, a metal atom takes 3 HCOO in exchange for the surface's halide", "what_changes": "the face or the site", "here": "α-AlF₃(11-20)"}, {"series": "On α-AlF₃(11-20), one Al atom takes 3 of an anionic ligand in exchange for the surface's halide", "what_changes": "the ligand", "here": "HCOO"}, {"series": "On α-AlF₃(11-20), one Al atom takes one HCOO after another", "what_changes": "their number", "here": 3}, {"series": "On fluorides and fluorinated surfaces, a metal atom takes as many HCOO as its valence", "what_changes": "the surface", "here": "α-AlF₃(11-20)"}], "method": {"slab": "The slab was cut from the crystal, at r²SCAN+rVV10's lattice, as a stoichiometric and nonpolar one whose ending the learned potential PET-MAD chose. Both its sides were relaxed in r²SCAN+rVV10 before its lowest atoms were held. For this record DFT relaxed all but the 20 held atoms of the slab's 128 (Al₃₂F₉₆), in a periodic cell of 11.85 by 12.49 Å at 69° (1.39 nm²) that is 30 Å high.", "dft": "Plane-wave PAW DFT in our DFT code, with a cutoff of 570 eV (around which the plane waves fade out), the Γ point alone, Gaussian smearing of 0.02 eV and a dipole correction. Each gas is one molecule in a box, at the same cutoff. Structures were converged on r²SCAN+rVV10's own forces, to 0.03 eV/Å unless a doubt says otherwise, by our optimiser, in which a learned potential only chooses the next point. Each energy is then a single point with a search for lower electronic states, magnetic ones included. The values in HSE06-D3(BJ), rev-vdW-DF2, RPBE and ωB97M-V are such single points on r²SCAN+rVV10's structures, and not those methods' own minima or saddles. RPBE has no dispersion term, so can put a state that dispersion binds, as it does a large adsorbed molecule, far too high.", "search": "Each changed surface was searched with the potential PET-MAD-S 1.6, learned from r²SCAN without spin, with D3(BJ) added, in 432 to 480 relaxations from random starts, short hot dynamics, ligands placed anew and hops of anions. Only forms in which every ligand is whole and bonded to the reacting atom, and no other metal atom has moved by over 1.6 Å, were counted. Those counts include a deeper search, from new starts and with more moves of anions, for the surface with 2 HCOO on its Al atom and 2 F fewer, the surface with 3 HCOO on its Al atom and 3 F fewer and the surface without its Al atom and 3 F. The vacancy was also searched without the limit on moves. Molecules' shapes and spins were searched with the learned potential OrbMol-v2. DFT relaxed the lowest one or few of each, and its own lowest is given. A lower form may exist.", "crystal": "The bulk crystal is AlF₃ in the space group R-3c, relaxed in r²SCAN+rVV10, with a 5×5×5 mesh of k-points."}, "known_errors": ["This sort missed our check against the temperatures at which chlorosilanes and TiCl₄ begin to etch fluoride powders, which tests only an order. Over 17 cases, the energy of an atom's whole removal from one flat face in r²SCAN+rVV10 put 28 of 38 like pairs (74%) in the measured order, where the mark was 75% and chance gives 50%. Those cases rest on seven slabs, and no other ligand or sort of surface was tested.", "A search with twice the effort and another seed led DFT to a form of one of the changed surfaces over 0.1 eV lower in 11 of 46 repeated cases (by up to 1.33 eV). Those repeats were made without any deeper search. On halides, slabs with 1.5 to 2.1 times the atoms changed 12 cases' energies by 0.076 eV on average (2.1% of their mean size), and by at most 0.22. VASP, on the same structures and where it found the same total moments, changed 26 cases' energies by 0.035 eV on average (1.3% of their mean size), and by at most 0.18. A finer k-mesh changed 24 cases' energies by 0.007 eV on average (0.2% of their mean size), and by at most 0.08.", "With two or more ligands on the atom, one search alone can miss a far lower form. ", "Molecules and crystals passed our check of the changes between like cases, against measured or tabulated enthalpies, which include the vibrations that these energies lack. r²SCAN+rVV10's mean errors, with their shares of the enthalpies' mean size, were 0.17 eV (5%) for 19 sublimations of halides, 0.10 eV (9%) for 13 gaseous dimers and adducts, 0.31 eV (33%) for 9 gas reactions that each exchange two to four F for Cl (half of it from InF₃ alone) and 0.33 eV (35%) for 4 reactions that form gaseous acetylacetonates. In the first two groups its values mostly lie above the enthalpies. On r²SCAN+rVV10's structures the four shares were 4, 8, 50 and 52% in HSE06-D3(BJ); 11, 10, 39 and 46% in rev-vdW-DF2; 43, 42, 41 and 53% in RPBE; 4, 5, 35 and 24% in ωB97M-V.", "Energies are electronic ones, extrapolated to no smearing, with no zero-point, thermal or entropy terms and no spin–orbit coupling. They hold for this slab and coverage, and the slab's size wasn't varied for this case.", "These are differences between minima. No barrier was calculated, nor any decomposition of the ligands, and each gas is the one written molecule, though some would condense or form larger ones."], "values": [{"quantity": "energy to take up the last ligand from its acid", "definition": "[the surface with 2 HCOO on its Al atom and 2 F fewer] + HCOOH → [the surface with 3 HCOO on its Al atom and 3 F fewer] + HF", "eV": {"r²SCAN+rVV10": -0.16, "HSE06-D3(BJ)": -0.13, "rev-vdW-DF2": -0.05, "RPBE": 0.4, "ωB97M-V": -0.18}, "agreement": "The 4 methods with dispersion agree on the sign, and span 0.13 eV, or 81% of r²SCAN+rVV10's value. RPBE, without dispersion, has the opposite sign to r²SCAN+rVV10."}, {"quantity": "energy for the atom to leave with its ligands", "definition": "[the surface with 3 HCOO on its Al atom and 3 F fewer] → [the surface without its Al atom and 3 F] + Al(HCOO)₃", "eV": {"r²SCAN+rVV10": 6.23, "HSE06-D3(BJ)": 5.77, "rev-vdW-DF2": 5.3, "RPBE": 2.95, "ωB97M-V": 6.1}, "agreement": "The 4 methods with dispersion agree on the sign, and span 0.93 eV, or 15% of r²SCAN+rVV10's value. RPBE, without dispersion, has the same sign as r²SCAN+rVV10."}, {"quantity": "energy for the atom to leave as its plain halide", "definition": "[the starting surface] → [the surface without its Al atom and 3 F] + AlF₃", "eV": {"r²SCAN+rVV10": 4.28, "HSE06-D3(BJ)": 3.91, "rev-vdW-DF2": 3.52, "RPBE": 2.24, "ωB97M-V": 4.06}, "agreement": "The 4 methods with dispersion agree on the sign, and span 0.76 eV, or 18% of r²SCAN+rVV10's value. RPBE, without dispersion, has the same sign as r²SCAN+rVV10."}, {"quantity": "energy of the whole removal from this site", "definition": "[the starting surface] + 3 HCOOH → [the surface without its Al atom and 3 F] + Al(HCOO)₃ + 3 HF", "eV": {"r²SCAN+rVV10": 4.07, "HSE06-D3(BJ)": 3.75, "rev-vdW-DF2": 3.54, "RPBE": 2.61, "ωB97M-V": 3.87}, "agreement": "The 4 methods with dispersion agree on the sign, and span 0.53 eV, or 13% of r²SCAN+rVV10's value. RPBE, without dispersion, has the same sign as r²SCAN+rVV10."}, {"quantity": "energy of the vacancy's healing", "definition": "[the surface without its Al atom and 3 F] → [the surface without its Al atom and 3 F, with its other metal atoms free to change sites]", "eV": {"HSE06-D3(BJ)": -0.85, "rev-vdW-DF2": -0.84, "RPBE": -0.67, "ωB97M-V": -0.92}}, {"quantity": "energy of the whole removal from the bulk crystal", "definition": "[one Al atom's share of the bulk crystal] + 3 HCOOH → Al(HCOO)₃ + 3 HF", "eV": {"r²SCAN+rVV10": 3.22, "HSE06-D3(BJ)": 2.98, "rev-vdW-DF2": 2.85, "RPBE": 2.19, "ωB97M-V": 3.07}, "agreement": "The 4 methods with dispersion agree on the sign, and span 0.37 eV, or 11% of r²SCAN+rVV10's value. RPBE, without dispersion, has the same sign as r²SCAN+rVV10."}], "notes": ["In the search for the surface with 3 HCOO on its Al atom and 3 F fewer, the learned potential met a form 0.28 eV below its own lowest, in which a ligand was no longer bonded to the reacting atom, and which DFT didn't calculate. That form was passed over, so the state may be metastable.", "The energies of leaving and removal are to the vacancy at the atom's own site. Adding the energy of healing gives them once its neighbours have moved."], "states": {"about": "All of these are r²SCAN+rVV10's, unless a key names another method. An atom's number is its place in the cell, and a bonded neighbour is any atom within about 1.3 times the sum of the covalent radii. A slab's gap and edges are those of the whole thin slab at its k-points, surface states and underside included, so they aren't the material's own. Where a molecule has no bound empty level, its LUMO is a state of its box. The dipole is the whole cell's, and is positive where its positive end is on top. Numbers differ from state to state. Positions are those of the reacting atom, its ligands and their bonded neighbours, or of the atoms around a vacancy, with the vacuum along +z.", "each": [{"state": "the starting surface", "formula": "Al₃₂F₉₆", "bonded_neighbours_Å": {"Al32": "F117 1.64, F90 1.76, F87 1.79, F86 1.81, F102 1.83"}, "bonds_that_tie_it_to_the_surface_Å": {"Al32": [1.76, 1.79, 1.81, 1.83]}, "bader_charges_e": {"Al32": 2.65}, "gap_eV": {"r²SCAN+rVV10": 7.12, "HSE06-D3(BJ)": 8.54}, "band_edges_from_the_vacuum_eV": {"r²SCAN+rVV10": {"highest_filled": -10.54, "lowest_empty": -3.43}, "HSE06-D3(BJ)": {"highest_filled": -11.74, "lowest_empty": -3.2}}, "dipole_e_Å": 0.0, "positions_Å": "Al32 2.21 5.83 14.37; F86 1.20 7.26 14.83; F87 0.74 5.15 13.60; F90 2.78 6.72 12.96; F102 3.07 4.34 13.75; F117 3.17 5.92 15.69"}, {"state": "the surface with 2 HCOO on its Al atom and 2 F fewer", "formula": "Al₃₂C₂H₂O₄F₉₄", "other_starts_relaxed_by_dft_lie_higher_by_eV": [0.32], "bonded_neighbours_Å": {"Al32": "F86 1.82, F102 1.82, F87 1.84, F90 1.84, O133 1.86, O127 1.86"}, "bonds_that_tie_it_to_the_surface_Å": {"Al32": [1.82, 1.82, 1.84, 1.84]}, "ligands'_bonds_to_metal_atoms_Å": ["HCOO: O127–Al32 1.86, O129–Al24 1.86", "HCOO: O131–Al24 1.86, O133–Al32 1.86"], "rise_from_its_starting_place_Å": 0.09, "bader_charges_e": {"Al32": 2.65, "O127": -1.35, "O129": -1.36, "O131": -1.35, "O133": -1.36, "sum over the ligands": -1.71}, "gap_eV": {"r²SCAN+rVV10": 6.36, "HSE06-D3(BJ)": 7.76}, "dipole_e_Å": 0.79}, {"state": "the surface with 3 HCOO on its Al atom and 3 F fewer", "formula": "Al₃₂C₃H₃O₆F₉₃", "other_starts_relaxed_by_dft_lie_higher_by_eV": [0.02, 0.23], "bonded_neighbours_Å": {"Al32": "F101 1.80, F86 1.83, F89 1.84, O126 1.86, O136 1.87, O132 1.88"}, "bonds_that_tie_it_to_the_surface_Å": {"Al32": [1.8, 1.83, 1.84]}, "ligands'_bonds_to_metal_atoms_Å": ["HCOO: O126–Al32 1.86, O128–Al24 1.86", "HCOO: O130–Al30 1.93, C131–Al30 2.39, O132–Al30 2.14, O132–Al32 1.88", "HCOO: O134–Al24 1.86, O136–Al32 1.87"], "rise_from_its_starting_place_Å": 0.12, "bader_charges_e": {"Al32": 2.64, "O126": -1.36, "O128": -1.36, "O130": -1.28, "O132": -1.39, "O134": -1.35, "O136": -1.37, "sum over the ligands": -2.56}, "gap_eV": {"r²SCAN+rVV10": 6.04, "HSE06-D3(BJ)": 7.47}, "band_edges_from_the_vacuum_eV": {"r²SCAN+rVV10": {"highest_filled": -8.96, "lowest_empty": -2.92}, "HSE06-D3(BJ)": {"highest_filled": -9.86, "lowest_empty": -2.39}}, "dipole_e_Å": 1.13, "positions_Å": "Al24 3.94 2.93 14.45; Al30 0.05 8.75 14.44; Al32 2.22 5.66 14.49; F86 0.74 5.25 13.50; F89 2.78 6.69 13.08; F101 3.07 4.31 13.67; O126 1.59 4.54 15.84; C127 1.69 3.30 16.07; O128 2.44 2.49 15.46; H129 1.06 2.89 16.87; O130 1.06 9.12 16.04; C131 1.61 8.01 16.09; O132 1.33 7.18 15.13; H133 2.30 7.72 16.88; O134 4.59 4.01 15.82; C135 4.51 5.23 16.09; O136 3.73 6.06 15.52; H137 5.15 5.62 16.88"}, {"state": "HCOOH", "formula": "CH₂O₂", "bonded_neighbours_Å": {"H1": "O2 0.97"}, "bader_charges_e": {"H1": 0.59, "O4": -1.21}}, {"state": "HF", "formula": "HF", "bonded_neighbours_Å": {"H1": "F2 0.92"}, "bader_charges_e": {"H1": 0.72, "F2": -0.72}}, {"state": "the surface without its Al atom and 3 F", "formula": "Al₃₁F₉₃", "other_starts_relaxed_by_dft_lie_higher_by_eV": [0.06, 0.1, 0.26, 0.53], "bonded_neighbours_Å": {"F113": "Al21 1.68", "F85": "Al16 1.67", "Al21": "F113 1.68, F88 1.82, F90 1.83, F87 1.83, F101 1.85, F89 1.87", "Al30": "F112 1.61, F73 1.71, F83 1.71, F108 1.75", "Al24": "F116 1.61, F106 1.71, F98 1.71, F104 1.71"}, "gap_eV": {"r²SCAN+rVV10": 6.67, "HSE06-D3(BJ)": 8.06}, "dipole_e_Å": 0.44, "positions_Å": "Al21 15.94 7.26 12.10; Al24 15.96 2.72 14.42; Al30 12.26 8.63 14.19; F85 12.39 5.20 13.55; F113 14.55 6.82 12.94"}, {"state": "Al(HCOO)₃", "formula": "AlC₃H₃O₆", "bonded_neighbours_Å": {"Al1": "O4 1.92, O8 1.92, O2 1.92, O12 1.92, O10 1.92, O6 1.92, C3 2.24, C7 2.24, C11 2.24"}, "bader_charges_e": {"Al1": 2.58, "O2": -1.32, "O4": -1.32, "O6": -1.32, "O8": -1.32, "O10": -1.32, "O12": -1.32}, "homo_lumo_gap_eV": {"r²SCAN+rVV10": 6.52, "HSE06-D3(BJ)": 7.87}, "positions_Å": "Al1 7.97 8.92 8.78; O2 8.67 9.26 10.54; C3 9.78 9.48 9.98; O4 9.84 9.38 8.72; H5 10.66 9.76 10.57; O6 6.33 8.06 9.29; C7 6.94 6.96 9.16; O8 8.16 7.00 8.81; H9 6.44 6.01 9.34; O10 7.57 9.13 6.91; C11 7.20 10.31 7.20; O12 7.28 10.67 8.41; H13 6.82 10.99 6.43"}, {"state": "AlF₃", "formula": "AlF₃", "bonded_neighbours_Å": {"Al1": "F4 1.63, F3 1.63, F2 1.63"}, "bader_charges_e": {"Al1": 2.6, "F4": -0.87}}, {"state": "the surface without its Al atom and 3 F, with its other metal atoms free to change sites", "formula": "Al₃₁F₉₃", "other_starts_relaxed_by_dft_lie_higher_by_eV": [0.0, 0.1], "bonded_neighbours_Å": {"F88": "Al30 1.76, Al21 1.79", "F85": "Al16 1.80, Al30 1.84", "Al30": "F113 1.63, F88 1.76, F73 1.78, F85 1.84, F83 1.87", "F100": "Al24 1.64", "Al27": "F111 1.62, F108 1.68, F109 1.72, F107 1.72"}, "gap_eV": {"r²SCAN+rVV10": 6.77, "HSE06-D3(BJ)": 8.18}, "dipole_e_Å": 0.13}]}, "run_times": ["r²SCAN+rVV10 relaxation in our DFT code, with the learned potential PET-MAD choosing the steps, 14 runs (124 to 137 atoms): 43 to 257 s each on 16 vCPUs (AMD EPYC, Intel Xeon).", "r²SCAN+rVV10 single point in our DFT code, with a search for lower electronic states, 14 runs (124 to 137 atoms): 50 to 223 s each on 16 vCPUs (AMD EPYC, Intel Xeon).", "search for low forms with the learned potential PET-MAD and D3(BJ), 9 runs (124 to 137 atoms): 1,326 to 3,736 s each on 16 vCPUs (AMD EPYC, Intel Xeon).", "search for low forms with the learned potential PET-MAD and D3(BJ) (128 atoms): 2,065 s on 32 vCPUs (Intel Xeon).", "rev-vdW-DF2 single point in our DFT code, with a search for lower electronic states, 5 runs (124 to 137 atoms): 34 to 95 s each on 16 vCPUs (AMD EPYC, AMD EPYC 9755, Intel Xeon).", "RPBE single point in our DFT code, with a search for lower electronic states, 5 runs (124 to 137 atoms): 24 to 132 s each on 16 vCPUs (AMD EPYC, AMD EPYC 9755, Intel Xeon).", "HSE06-D3(BJ) single point in our DFT code, with a search for lower electronic states, 3 runs (124 to 128 atoms): 11 s each on one H200.", "ωB97M-V single point in our DFT code, with a search for lower electronic states, 3 runs (124 to 128 atoms): 23 to 42 s each on one H200.", "HSE06-D3(BJ) single point in our DFT code, with a search for lower electronic states (134 atoms): 392 s on 16 vCPUs (AMD EPYC 9755).", "ωB97M-V single point in our DFT code, with a search for lower electronic states (134 atoms): 1,415 s on 16 vCPUs (Intel Xeon 6975P-C).", "HSE06-D3(BJ) single point in our DFT code, with a search for lower electronic states (137 atoms): 20 s on one H100.", "ωB97M-V single point in our DFT code, with a search for lower electronic states (137 atoms): 36 s on one H100.", "search for a molecule's low forms with the learned potential OrbMol-v2, 4 runs (2 to 13 atoms): 11 to 40 s each on 8 vCPUs (AMD EPYC).", "r²SCAN+rVV10 relaxation of a molecule in our DFT code, with the learned potential OrbMol-v2 choosing the steps, 4 runs (2 to 13 atoms): 12 to 40 s each on 16 vCPUs (AMD EPYC).", "r²SCAN+rVV10 single point of a molecule in our DFT code, with a search for lower electronic states, 4 runs (2 to 13 atoms): 29 to 101 s each on 8 vCPUs (AMD EPYC).", "rev-vdW-DF2 single point of a molecule in our DFT code, with a search for lower electronic states, 4 runs (2 to 13 atoms): 18 to 66 s each on 8 vCPUs (AMD EPYC).", "RPBE single point of a molecule in our DFT code, with a search for lower electronic states, 4 runs (2 to 13 atoms): 9 to 40 s each on 8 vCPUs (AMD EPYC).", "HSE06-D3(BJ) single point of a molecule in our DFT code, with a search for lower electronic states, 3 runs (2 to 5 atoms): 19 to 28 s each on 8 vCPUs (AMD EPYC).", "ωB97M-V single point of a molecule in our DFT code, with a search for lower electronic states, 3 runs (2 to 5 atoms): 63 to 72 s each on 8 vCPUs (AMD EPYC).", "HSE06-D3(BJ) single point of a molecule in our DFT code, with a search for lower electronic states (13 atoms): 14 s on one H200.", "ωB97M-V single point of a molecule in our DFT code, with a search for lower electronic states (13 atoms): 21 s on one H200.", "r²SCAN+rVV10 single point of the bulk crystal in our DFT code, with a search for lower electronic states (8 atoms): 4 s on 16 vCPUs (AMD EPYC).", "rev-vdW-DF2 single point of the bulk crystal in our DFT code, with a search for lower electronic states (8 atoms): 4 s on 16 vCPUs (AMD EPYC).", "RPBE single point of the bulk crystal in our DFT code, with a search for lower electronic states (8 atoms): 3 s on 16 vCPUs (AMD EPYC).", "HSE06-D3(BJ) single point of the bulk crystal in our DFT code, with a search for lower electronic states (8 atoms): 42 s on 16 vCPUs (AMD EPYC).", "ωB97M-V single point of the bulk crystal in our DFT code, with a search for lower electronic states (8 atoms): 23 s on one H200."]}